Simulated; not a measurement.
{"formula": "TiVRu2", "space_group": "P4/mmm", "property": "plasma frequency and Fermi velocity", "method": {"name": "r²SCAN", "program": "The DFT code and BoltzTraP2 26.3.1", "known_error": "In our tests on 28 metals, its plasma frequencies missed the measured ones by 13% in the median and were mostly too high, most of all in the magnets Fe and FeSn, at 1.7 and 2.6 times the measured."}, "notes": ["BoltzTraP2 interpolated the bands from 336 irreducible k-points. The sums over the Fermi surface are at 300 K, without spin–orbit coupling. The plasma frequency is Drude's, unscreened. All electrons are taken to have one mean free path λ, which isn't calculated. Correlations that make electrons heavier are left out.", "These are the figures of the magnetic order that is given, and can change much with that order.", "The remaining notes are on the crystal's structure and ground state.", "r²SCAN can give a metal moments that are too large, or that the real one lacks, and can choose the wrong order."], "caution": "The crystal's structure or ground state is in some doubt; see the notes after the results.", "values": {"plasma_frequency_eV": 5.09, "rms_fermi_velocity_1e5_m_per_s": 4.17, "resistivity_times_mean_free_path_1e-16_ohm_m2": 8.9, "lowest_plasma_frequency_eV": 5.02, "highest_plasma_frequency_eV": 5.23, "resistivity_times_mean_free_path_along_best_axis_1e-16_ohm_m2": 8.08, "resistivity_times_mean_free_path_along_worst_axis_1e-16_ohm_m2": 9.39, "spin_polarisation_of_current_percent": 17}, "structure": {"cell": {"a": 4.288, "c": 3.022}, "sites": [["Ti", "1a", 0, 0, 0], ["V", "1c", 0.5, 0.5, 0], ["Ru", "2e", 0, 0.5, 0.5]], "relaxed_in": "r²SCAN", "starting_structure": "a calculated one from the Alexandria database"}, "ground_state": {"method": "r²SCAN", "program": "dft", "energy_above_hull_meV_per_atom": 27, "magnetic_order": "ferromagnetic", "kind_of_order_is_decided_in_this_method": false}, "notes_on_the_results": {"notes": ["The plasma frequency is 5.02 eV in the ab plane and 5.23 along c, with a root mean square of 5.09.", "The resistivity times λ is 9.39 × 10⁻¹⁶ Ω m² in the ab plane and 8.08 along c, with a harmonic mean of 8.90.", "The mean plasma frequency is 3.90 eV for the majority spin and 3.27 eV for the minority spin, which add in squares. In these sums the two spins have 0.65 and 0.14 states per eV and atom, with root-mean-square velocities of 3.53 and 6.37 × 10⁵ m/s. With one relaxation time, the current's spin polarisation is 17%, in favour of the majority spin.", "The remaining notes are on the crystal's structure and ground state.", "The magnetic order is undecided, since the lowest states are too close to rank with confidence."]}, "run_times": {"this_property": ["r²SCAN single point with band energies, 3 runs (4 atoms, 3,840 k-points, spin-polarised): from 10 s (bands at 336 k-points) to 25 s (bands at 320 k-points) on 16 vCPUs, summing to 58 s.", "BoltzTraP2, band interpolation and Boltzmann transport, 2 runs (4 atoms, 18 bands): 16 s (336 irreducible k-points) and 18 s (135 irreducible k-points) on 4 vCPUs (Intel Xeon).", "Together these used 18 vCPU-minutes."]}}